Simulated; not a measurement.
{"subject": "A step of wet etching: the Ge–O bond of Ge(OH)₃–OSiH₃, attacked in water by H₂O₂, keeping its O–O bond, with 3 further water molecules", "context": "The cluster is a free molecule that stands for one site of SiGe's oxide, with no lattice to hold it. The etchant is met in peroxide baths. Clusters and etchants are crossed systematically, so this needn't be a workable etch, and one step's rate isn't a film's etch rate.", "cluster_smiles": "[OH][Ge:1]([OH])([OH])[O:2][SiH3]", "etchant_smiles": "[OH:3]O", "numbered_atoms": "1 is the centre, 2 leaves it, and 3 or an atom like it attacks. Protons on N, O, S and halogens are free to move, so the names are of the starting forms.", "total_charge": 0, "method": {"search": "A learned potential (OrbMol-v2), with a correction for the solvent that we fitted to DFT, searched at random for the complexes, intermediates and saddles, with protons passing directly or by way of the other molecules. It kept only paths on which the named etchant breaks the named bond, though a water may bind the centre too, and which leave the cluster's other bonds whole. So an attack by another of the molecules, on another bond or on a capping group may be faster. Most of that search ran on a quicker network that we taught to copy the potential, which then refined the lowest. All structures are closed shells, so no path by way of radicals, or of the solid's own electrons and holes, was searched.", "structures_and_vibrations": "B3LYP-D4 in PySCF, in a C-PCM continuum of water with SMD's radii (but at least 2 Å for metals), then converged the lowest candidates, followed each saddle downhill to both its ends by relaxations in short steps, and gave the vibrations, by differences of its forces. Its basis is def2-SVP on H to F, and def2-TZVP on heavier atoms without the main groups' f functions, with diffuse functions on N, chalcogens and halogens. Every structure, vibration and energy here is from DFT or beyond. ", "energies": "Final energies are single points by PySCF, in the def2-TZVPD basis with density fitting, in SMD's continuum of water at 25 °C, with SMD18's radii for Br and I and at least 2 Å for each metal. Elements past Kr have def2's scalar-relativistic core potentials, and there is no other relativity, no spin–orbit coupling and no counterpoise correction. The second continuum is C-PCM, with 1.2 times the van der Waals radii (1.32 Å for H, and at least 2.4 Å for metals) and no surface tensions. The values in a vacuum are on the same structures. There most ions with two or more negative charges don't bind their last electrons, which only the basis holds in. CCSD(T) is a composite estimate of its basis limit in a vacuum, with ωB97M-V's solvation energy added: Hartree–Fock in quadruple zeta, MP2's correlation extrapolated from triple and quadruple zeta (both by PySCF), and Psi4's DLPNO-CCSD(T) less its local MP2 in triple zeta, with its normal cut-offs, but for a tight one on pairs and looser ones on triples. The bases are jun-cc-pV(n+d)Z for H, B to F and Al to Cl, cc-pwCVnZ for the d block, and aug-cc-pwCVnZ less its highest diffuse shell for the heavier p block, with core potentials from Cu on. The d block's outer cores and the heavier p block's d shells are correlated, and other cores are frozen. On 14 small reactions of ours, the local approximation was 0.014 eV (0.6% of their mean size) from canonical CCSD(T) on average, and at most 0.04 eV (3%), and bound every complex a little too weakly.", "charges_and_bond_orders": "Charges, Wiberg's bond orders (both in intrinsic atomic orbitals) and frontier levels are ωB97M-V's in SMD. Atoms are numbered by their lines in that point's own structure, and angles are in degrees.", "free_energies": "A free energy adds to each method's energy the zero-point and thermal terms of a rigid rotor and harmonic oscillator, with Grimme's free-rotor entropy for soft modes, at 1 mol/L. Each state is the lowest arrangement that was found for it, with no symmetry number or entropy of conformers, so values are for one bond. Changes of conformer and of hydrogen bonds, the moves of protons away from an intermediate's centre or within the reactants' and products' complexes, and a metal's uptake of water are all taken to be fast.", "barriers_and_rates": "The barrier is the largest rise in free energy along the path, from the separate reactants, their complex, or any intermediate that is reached before that rise's top. B3LYP-D4, with estimated thermal terms, judges which minima off the path are so reached. But where such a minimum seemed deep enough to raise the barrier, and its way in lay within about 30 kJ/mol of that top, ωB97M-V at 25 °C settles it for all methods. Every method's barrier is along the path that is lowest by ωB97M-V, which needn't be its own lowest. Rates are Eyring's, with no tunnelling or recrossing. The continuum is that of pure water at 25 °C at every temperature, which is a rough stand-in for a hot or concentrated bath, and its own entropy is counted in the energy. Bringing molecules together costs a gas's entropy here, so a barrier from the separate reactants probably grows too fast with temperature, by roughly 15 kJ/mol in 100 K, and these rates give no reliable activation energy."}, "known_errors": "These calculations missed their check against measurements, in every method. On 31 measured rates of molecules in water, ωB97M-V's barriers are 13 kJ/mol (17%) off on average, which is over a hundredfold in rate. It orders 49 of 53 clearly different pairs of molecules' rates rightly, but its differences are about as far off as the measured ones are large. Against 19 etch rates of Si, Ge and their compounds, each taken as one site's barrier, it's 27 kJ/mol (30%) off, and orders only 16 of 21 clear pairs rightly, so it doesn't predict selectivities. Its 22 activation energies are 30 kJ/mol (51%) too low on average. No molecule tested an oxidation, fluoride's attack on Si, or any bond of Si or Ge but Si–O, and nothing tested HfO₂, ZrO₂, a low-k film or any III–V compound but AlN. In our own tests, three new searches in place of the one, with an earlier and less thorough way of following them up, moved 102 barriers by 4 kJ/mol (6%) on average, 13 of them by over 10, and by at most 26. Converging and vibrating the structures again in a triple-zeta basis on every atom moved 21 smaller cases' barriers by 1.2 kJ/mol (1.4%) on average, and by at most 4. The forces leave out the grid's response. Adding it, on a finer grid, moved 34 structures' free energies by 0.3 kJ/mol on average (0.4% of a typical barrier), and by at most 3.", "separate_reactants": {"about": "The zero of every level is the cluster alone at 1 mol/L, and the etchant together with its waters at 1 mol/L, each in the continuum.", "cluster": {"centre": "Ge2", "centre's_charge": 1.8, "centre's_neighbours": [{"atoms": "Ge2–O5", "group": "O(Si), which leaves", "length_ang": 1.762, "bond_order": 0.74, "charge": -0.98, "hydrogen_bonds_accepted": 0}, {"atoms": "Ge2–O1", "group": "OH", "length_ang": 1.772, "bond_order": 0.78, "charge": -0.86, "hydrogen_bonds_accepted": 0, "angle_from_the_leaving_atom": 102}, {"atoms": "Ge2–O3", "group": "OH", "length_ang": 1.771, "bond_order": 0.78, "charge": -0.87, "hydrogen_bonds_accepted": 0, "angle_from_the_leaving_atom": 113}, {"atoms": "Ge2–O4", "group": "OH", "length_ang": 1.771, "bond_order": 0.78, "charge": -0.87, "hydrogen_bonds_accepted": 0, "angle_from_the_leaving_atom": 112}], "highest_filled_eV": -11.138, "lowest_empty_eV": 0.47, "imaginary_modes_counted_as_real_per_cm": ["2i"]}, "etchant_with_its_waters": {"molecules": "H₂O₂ + 3 H₂O", "highest_filled_eV": -10.452}}, "mechanism": "associative: the centre takes a new group, and the bond breaks afterwards", "lowest_path_found": [{"point": "the reactants' complex", "molecules": "GeSiH₆O₄ + H₂O₂ + 3 H₂O", "free_energy_at_25_C_kJ_per_mol": {"ωB97M-V": 22.3, "PBE0-D3(BJ)": 16.6, "r²SCAN-D4": 14.0, "LC-ωPBE-D3(BJ)": 24.6, "CCSD(T)": 26.9, "ωB97M-V in C-PCM": 20.6}, "energy_without_thermal_terms_by_ωB97M-V_kJ_per_mol": -45.4, "centre": "Ge2", "centre's_charge": 1.79, "centre's_neighbours": [{"atoms": "Ge2–O5", "group": "O(Si), which leaves", "length_ang": 1.766, "bond_order": 0.74, "charge": -0.98, "hydrogen_bonds_accepted": 0}, {"atoms": "Ge2–O1", "group": "OH", "length_ang": 1.765, "bond_order": 0.8, "charge": -0.89, "hydrogen_bonds_accepted": 0, "angle_from_the_leaving_atom": 107}, {"atoms": "Ge2–O3", "group": "OH", "length_ang": 1.769, "bond_order": 0.78, "charge": -0.84, "hydrogen_bonds_accepted": 1, "angle_from_the_leaving_atom": 112}, {"atoms": "Ge2–O4", "group": "OH", "length_ang": 1.78, "bond_order": 0.75, "charge": -0.83, "hydrogen_bonds_accepted": 1, "angle_from_the_leaving_atom": 107}]}, {"point": "saddle 1", "what": "Between the two ends of its descents, Ge2–O8 forms and H19 moves from O8 to O11.", "unstable_mode_per_cm": "440i", "that_mode_mostly_changes": ["O8–H19", "O11–H19"], "free_energy_at_25_C_kJ_per_mol": {"ωB97M-V": 51.1, "PBE0-D3(BJ)": 49.3, "r²SCAN-D4": 33.2, "LC-ωPBE-D3(BJ)": 54.9, "CCSD(T)": 68.7, "ωB97M-V in C-PCM": 49.4}, "energy_without_thermal_terms_by_ωB97M-V_kJ_per_mol": -12.7, "centre": "Ge2", "centre's_charge": 1.73, "centre's_neighbours": [{"atoms": "Ge2–O5", "group": "O(Si), which leaves", "length_ang": 1.819, "bond_order": 0.64, "charge": -0.96, "hydrogen_bonds_accepted": 1}, {"atoms": "Ge2–O1", "group": "OH", "length_ang": 1.795, "bond_order": 0.75, "charge": -0.88, "hydrogen_bonds_accepted": 0, "angle_from_the_leaving_atom": 119}, {"atoms": "Ge2–O3", "group": "OH", "length_ang": 1.833, "bond_order": 0.66, "charge": -0.9, "hydrogen_bonds_accepted": 0, "angle_from_the_leaving_atom": 92}, {"atoms": "Ge2–O4", "group": "OH", "length_ang": 1.805, "bond_order": 0.71, "charge": -0.84, "hydrogen_bonds_accepted": 1, "angle_from_the_leaving_atom": 119}, {"atoms": "Ge2–O8", "group": "O(O)", "length_ang": 2.061, "bond_order": 0.38, "charge": -0.42, "hydrogen_bonds_accepted": 1, "angle_from_the_leaving_atom": 84}], "other_changing_bonds": [{"atoms": "O8–H19", "length_ang": 1.22, "bond_order": 0.41}, {"atoms": "O11–H19", "length_ang": 1.197, "bond_order": 0.43}]}, {"point": "intermediate 1", "what": "an adduct", "molecules": "GeSiH₇O₆⁻ + H₃O⁺ + 2 H₂O", "free_energy_at_25_C_kJ_per_mol": {"ωB97M-V": 47.9, "PBE0-D3(BJ)": 45.4, "r²SCAN-D4": 28.7, "LC-ωPBE-D3(BJ)": 52.5, "CCSD(T)": 65.9, "ωB97M-V in C-PCM": 44.7}, "energy_without_thermal_terms_by_ωB97M-V_kJ_per_mol": -21.7, "centre": "Ge2", "centre's_charge": 1.72, "centre's_neighbours": [{"atoms": "Ge2–O5", "group": "O(Si), which leaves", "length_ang": 1.851, "bond_order": 0.6, "charge": -1.01, "hydrogen_bonds_accepted": 0}, {"atoms": "Ge2–O1", "group": "OH", "length_ang": 1.815, "bond_order": 0.69, "charge": -0.84, "hydrogen_bonds_accepted": 1, "angle_from_the_leaving_atom": 93}, {"atoms": "Ge2–O3", "group": "OH", "length_ang": 1.821, "bond_order": 0.68, "charge": -0.84, "hydrogen_bonds_accepted": 1, "angle_from_the_leaving_atom": 93}, {"atoms": "Ge2–O4", "group": "OH", "length_ang": 1.802, "bond_order": 0.73, "charge": -0.87, "hydrogen_bonds_accepted": 0, "angle_from_the_leaving_atom": 93}, {"atoms": "Ge2–O7", "group": "O(O)", "length_ang": 1.983, "bond_order": 0.45, "charge": -0.48, "hydrogen_bonds_accepted": 1, "angle_from_the_leaving_atom": 176}]}, {"point": "saddle 2", "what": "Between the two ends of its descents, Ge2–O5 breaks and H23 moves from O10 to O5.", "unstable_mode_per_cm": "439i", "that_mode_mostly_changes": ["O10–H23", "O5–H23"], "free_energy_at_25_C_kJ_per_mol": {"ωB97M-V": 70.9, "PBE0-D3(BJ)": 70.1, "r²SCAN-D4": 53.9, "LC-ωPBE-D3(BJ)": 76.1, "CCSD(T)": 87.7, "ωB97M-V in C-PCM": 74.4}, "energy_without_thermal_terms_by_ωB97M-V_kJ_per_mol": 7.8, "centre": "Ge2", "centre's_charge": 1.71, "centre's_neighbours": [{"atoms": "Ge2–O5", "group": "OH(Si), which leaves", "length_ang": 2.084, "bond_order": 0.35, "charge": -0.88, "hydrogen_bonds_accepted": 1}, {"atoms": "Ge2–O1", "group": "OH", "length_ang": 1.781, "bond_order": 0.78, "charge": -0.88, "hydrogen_bonds_accepted": 0, "angle_from_the_leaving_atom": 89}, {"atoms": "Ge2–O3", "group": "OH", "length_ang": 1.796, "bond_order": 0.73, "charge": -0.86, "hydrogen_bonds_accepted": 0, "angle_from_the_leaving_atom": 83}, {"atoms": "Ge2–O4", "group": "OH", "length_ang": 1.832, "bond_order": 0.68, "charge": -0.91, "hydrogen_bonds_accepted": 0, "angle_from_the_leaving_atom": 176}, {"atoms": "Ge2–O7", "group": "O(O)", "length_ang": 1.866, "bond_order": 0.61, "charge": -0.5, "hydrogen_bonds_accepted": 1, "angle_from_the_leaving_atom": 85}], "other_changing_bonds": [{"atoms": "O5–H23", "length_ang": 1.166, "bond_order": 0.46}, {"atoms": "O10–H23", "length_ang": 1.256, "bond_order": 0.38}]}, {"point": "the products' complex", "molecules": "GeH₄O₅ + SiH₄O + 3 H₂O", "free_energy_at_25_C_kJ_per_mol": {"ωB97M-V": 40.9, "PBE0-D3(BJ)": 35.7, "r²SCAN-D4": 29.7, "LC-ωPBE-D3(BJ)": 45.2, "CCSD(T)": 44.5, "ωB97M-V in C-PCM": 42.2}, "energy_without_thermal_terms_by_ωB97M-V_kJ_per_mol": -24.1, "centre": "Ge2", "centre's_charge": 1.78, "centre's_neighbours": [{"atoms": "Ge2–O5", "group": "OH(Si), which leaves", "length_ang": 3.668, "bond_order": 0, "charge": -0.9, "hydrogen_bonds_accepted": 1}, {"atoms": "Ge2–O1", "group": "OH", "length_ang": 1.759, "bond_order": 0.81, "charge": -0.88, "hydrogen_bonds_accepted": 0}, {"atoms": "Ge2–O3", "group": "OH", "length_ang": 1.767, "bond_order": 0.8, "charge": -0.86, "hydrogen_bonds_accepted": 0}, {"atoms": "Ge2–O4", "group": "OH", "length_ang": 1.764, "bond_order": 0.81, "charge": -0.88, "hydrogen_bonds_accepted": 0}, {"atoms": "Ge2–O8", "group": "O(O)", "length_ang": 1.83, "bond_order": 0.64, "charge": -0.51, "hydrogen_bonds_accepted": 1}]}], "barrier": {"at_25_C_kJ_per_mol": {"ωB97M-V": 70.9, "PBE0-D3(BJ)": 70.1, "r²SCAN-D4": 53.9, "LC-ωPBE-D3(BJ)": 76.1, "CCSD(T)": 87.7, "ωB97M-V in C-PCM": 74.4}, "range_over_the_methods_kJ_per_mol": 33.8, "that_range_as_percent_of_ωB97M-V's_barrier": 48, "by_ωB97M-V_it_runs": "from the separate reactants to saddle 2", "its_parts_by_ωB97M-V_kJ_per_mol": {"energy_in_a_vacuum": -20.5, "the_continuum": 28.3, "zero_point_energy": 1.9, "thermal_enthalpy": -4.2, "minus_T_times_entropy": 65.4}, "the_same_rise_by_the_structures'_B3LYP-D4_kJ_per_mol": 64.1}, "rates": [{"celsius": 25, "barrier_by_ωB97M-V_kJ_per_mol": 70.9, "log10_of_the_rate_per_second_with_1_mol_per_L_of_etchant": {"ωB97M-V": 0.4, "PBE0-D3(BJ)": 0.5, "r²SCAN-D4": 3.4, "LC-ωPBE-D3(BJ)": -0.5, "CCSD(T)": -2.6, "ωB97M-V in C-PCM": -0.2}, "log10_of_the_dilute_rate_constant_from_the_separate_reactants_by_ωB97M-V_L_per_mol_s": 0.4}, {"celsius": 80, "barrier_by_ωB97M-V_kJ_per_mol": 82.9, "log10_of_the_rate_per_second_with_1_mol_per_L_of_etchant": {"ωB97M-V": 0.6, "PBE0-D3(BJ)": 0.7, "r²SCAN-D4": 3.1, "LC-ωPBE-D3(BJ)": -0.2, "CCSD(T)": -1.9, "ωB97M-V in C-PCM": 0.1}}], "another_path": {"mechanism": "associative: the centre takes a new group, and the bond breaks afterwards", "points": ["the reactants' complex", "saddle 1", "intermediate 1", {"point": "saddle 3", "what": "Between the two ends of its descents, H22 moves from O11 to O10 and H23 moves from O10 to O5.", "unstable_mode_per_cm": "552i", "that_mode_mostly_changes": ["O10–H23", "O5–H23"], "free_energy_at_25_C_kJ_per_mol": {"ωB97M-V": 73.0, "PBE0-D3(BJ)": 69.4, "r²SCAN-D4": 53.9, "LC-ωPBE-D3(BJ)": 76.7, "CCSD(T)": 91.9, "ωB97M-V in C-PCM": 76.9}, "energy_without_thermal_terms_by_ωB97M-V_kJ_per_mol": 11.7, "centre": "Ge2", "centre's_charge": 1.72, "centre's_neighbours": [{"atoms": "Ge2–O5", "group": "OH(Si), which leaves", "length_ang": 2.06, "bond_order": 0.38, "charge": -0.89, "hydrogen_bonds_accepted": 1}, {"atoms": "Ge2–O1", "group": "OH", "length_ang": 1.807, "bond_order": 0.72, "charge": -0.84, "hydrogen_bonds_accepted": 1, "angle_from_the_leaving_atom": 87}, {"atoms": "Ge2–O3", "group": "OH", "length_ang": 1.829, "bond_order": 0.68, "charge": -0.9, "hydrogen_bonds_accepted": 0, "angle_from_the_leaving_atom": 172}, {"atoms": "Ge2–O4", "group": "OH", "length_ang": 1.791, "bond_order": 0.74, "charge": -0.86, "hydrogen_bonds_accepted": 0, "angle_from_the_leaving_atom": 85}, {"atoms": "Ge2–O7", "group": "O(O)", "length_ang": 1.856, "bond_order": 0.63, "charge": -0.49, "hydrogen_bonds_accepted": 1, "angle_from_the_leaving_atom": 87}], "other_changing_bonds": [{"atoms": "O5–H23", "length_ang": 1.185, "bond_order": 0.44}, {"atoms": "O10–H23", "length_ang": 1.235, "bond_order": 0.39}, {"atoms": "O11–H22", "length_ang": 1.59, "bond_order": 0.17}]}, {"point": "intermediate 2", "what": "an adduct", "molecules": "GeSiH₈O₆ + 3 H₂O", "free_energy_at_25_C_kJ_per_mol": {"ωB97M-V": 55.6, "PBE0-D3(BJ)": 56.2, "r²SCAN-D4": 42.8, "LC-ωPBE-D3(BJ)": 63.0, "CCSD(T)": 70.0, "ωB97M-V in C-PCM": 48.6}, "energy_without_thermal_terms_by_ωB97M-V_kJ_per_mol": -14.9, "centre": "Ge2", "centre's_charge": 1.72, "centre's_neighbours": [{"atoms": "Ge2–O5", "group": "OH(Si), which leaves", "length_ang": 2.078, "bond_order": 0.34, "charge": -0.83, "hydrogen_bonds_accepted": 0}, {"atoms": "Ge2–O1", "group": "OH", "length_ang": 1.809, "bond_order": 0.69, "charge": -0.84, "hydrogen_bonds_accepted": 1, "angle_from_the_leaving_atom": 85}, {"atoms": "Ge2–O3", "group": "OH", "length_ang": 1.825, "bond_order": 0.7, "charge": -0.91, "hydrogen_bonds_accepted": 0, "angle_from_the_leaving_atom": 175}, {"atoms": "Ge2–O4", "group": "OH", "length_ang": 1.794, "bond_order": 0.73, "charge": -0.86, "hydrogen_bonds_accepted": 0, "angle_from_the_leaving_atom": 81}, {"atoms": "Ge2–O7", "group": "O(O)", "length_ang": 1.846, "bond_order": 0.66, "charge": -0.53, "hydrogen_bonds_accepted": 0, "angle_from_the_leaving_atom": 79}]}, {"point": "saddle 4", "what": "Between the two ends of its descents, Ge2–O5 breaks.", "unstable_mode_per_cm": "48i", "that_mode_mostly_changes": ["Ge2–O5"], "free_energy_at_25_C_kJ_per_mol": {"ωB97M-V": 53.4, "PBE0-D3(BJ)": 55.1, "r²SCAN-D4": 44.2, "LC-ωPBE-D3(BJ)": 62.1, "CCSD(T)": 63.1, "ωB97M-V in C-PCM": 43.7}, "energy_without_thermal_terms_by_ωB97M-V_kJ_per_mol": -10.1, "note": "By ωB97M-V, with the thermal terms, it lies under a neighbouring minimum, and so is no barrier from that side.", "centre": "Ge2", "centre's_charge": 1.76, "centre's_neighbours": [{"atoms": "Ge2–O5", "group": "OH(Si), which leaves", "length_ang": 2.58, "bond_order": 0.12, "charge": -0.89, "hydrogen_bonds_accepted": 0}, {"atoms": "Ge2–O1", "group": "OH", "length_ang": 1.774, "bond_order": 0.78, "charge": -0.85, "hydrogen_bonds_accepted": 0, "angle_from_the_leaving_atom": 78}, {"atoms": "Ge2–O3", "group": "OH", "length_ang": 1.785, "bond_order": 0.77, "charge": -0.88, "hydrogen_bonds_accepted": 0, "angle_from_the_leaving_atom": 175}, {"atoms": "Ge2–O4", "group": "OH", "length_ang": 1.783, "bond_order": 0.75, "charge": -0.83, "hydrogen_bonds_accepted": 1, "angle_from_the_leaving_atom": 75}, {"atoms": "Ge2–O7", "group": "O(O)", "length_ang": 1.826, "bond_order": 0.68, "charge": -0.52, "hydrogen_bonds_accepted": 0, "angle_from_the_leaving_atom": 74}]}, "the products' complex"], "barrier_at_25_C_kJ_per_mol": {"ωB97M-V": 73.0, "PBE0-D3(BJ)": 69.4, "r²SCAN-D4": 53.9, "LC-ωPBE-D3(BJ)": 76.7, "CCSD(T)": 91.9, "ωB97M-V in C-PCM": 76.9}}, "other_minima": [{"point": "intermediate 3", "what": "an adduct", "molecules": "GeSiH₈O₅ + H₂O₂ + 2 H₂O", "free_energy_at_25_C_kJ_per_mol": {"ωB97M-V": 31.4, "PBE0-D3(BJ)": 33.1, "r²SCAN-D4": 22.1, "LC-ωPBE-D3(BJ)": 37.9, "CCSD(T)": 46.5, "ωB97M-V in C-PCM": 28.2}, "energy_without_thermal_terms_by_ωB97M-V_kJ_per_mol": -44.4, "centre": "Ge2", "centre's_charge": 1.74, "centre's_neighbours": [{"atoms": "Ge2–O5", "group": "O(Si), which leaves", "length_ang": 1.831, "bond_order": 0.63, "charge": -1.0, "hydrogen_bonds_accepted": 0}, {"atoms": "Ge2–O1", "group": "OH", "length_ang": 1.79, "bond_order": 0.75, "charge": -0.86, "hydrogen_bonds_accepted": 0, "angle_from_the_leaving_atom": 95}, {"atoms": "Ge2–O3", "group": "OH", "length_ang": 1.803, "bond_order": 0.71, "charge": -0.83, "hydrogen_bonds_accepted": 1, "angle_from_the_leaving_atom": 96}, {"atoms": "Ge2–O4", "group": "OH", "length_ang": 1.812, "bond_order": 0.69, "charge": -0.82, "hydrogen_bonds_accepted": 2, "angle_from_the_leaving_atom": 95}, {"atoms": "Ge2–O10", "group": "OH₂", "length_ang": 2.086, "bond_order": 0.36, "charge": -0.7, "hydrogen_bonds_accepted": 0, "angle_from_the_leaving_atom": 179}]}], "ways_into_side_wells": [{"from": "the reactants' complex", "to": "intermediate 3", "point": "saddle 5", "what": "Between the two ends of its descents, Ge2–O9 forms.", "unstable_mode_per_cm": "74i", "that_mode_mostly_changes": ["Ge2–O9"], "free_energy_at_25_C_kJ_per_mol": {"ωB97M-V": 34.8, "PBE0-D3(BJ)": 35.6, "r²SCAN-D4": 30.1, "LC-ωPBE-D3(BJ)": 39.9, "CCSD(T)": 45.4, "ωB97M-V in C-PCM": 32.5}, "energy_without_thermal_terms_by_ωB97M-V_kJ_per_mol": -32.7, "centre": "Ge2", "centre's_charge": 1.77, "centre's_neighbours": [{"atoms": "Ge2–O5", "group": "O(Si), which leaves", "length_ang": 1.781, "bond_order": 0.71, "charge": -0.98, "hydrogen_bonds_accepted": 0}, {"atoms": "Ge2–O1", "group": "OH", "length_ang": 1.772, "bond_order": 0.79, "charge": -0.86, "hydrogen_bonds_accepted": 0, "angle_from_the_leaving_atom": 99}, {"atoms": "Ge2–O3", "group": "OH", "length_ang": 1.782, "bond_order": 0.75, "charge": -0.83, "hydrogen_bonds_accepted": 1, "angle_from_the_leaving_atom": 101}, {"atoms": "Ge2–O4", "group": "OH", "length_ang": 1.791, "bond_order": 0.72, "charge": -0.83, "hydrogen_bonds_accepted": 1, "angle_from_the_leaving_atom": 105}, {"atoms": "Ge2–O9", "group": "OH₂", "length_ang": 2.555, "bond_order": 0.14, "charge": -0.77, "hydrogen_bonds_accepted": 0, "angle_from_the_leaving_atom": 177}], "other_imaginary_modes_counted_as_real_per_cm": ["21i"]}], "net_reaction": {"about": "That bond's reaction with the neutral reagent, between separate molecules in the continuum with no explicit water, each at 1 mol/L but for water, which is pure. Against eight measured equilibria, ωB97M-V's net reactions are 28 kJ/mol (109%) too favourable for the four in which HF replaces a borate's OH, and 6 (47%) off on average for the rest.", "smiles": "OO + [OH][Ge]([OH])([OH])[O][SiH3] >> O[O][Ge]([OH])([OH])[OH] + O[SiH3]", "free_energy_at_25_C_kJ_per_mol": {"ωB97M-V": 21.6, "PBE0-D3(BJ)": 22.5, "r²SCAN-D4": 17.8, "LC-ωPBE-D3(BJ)": 25.4, "CCSD(T)": 21.1, "ωB97M-V in C-PCM": 22.3}, "energy_without_thermal_terms_by_ωB97M-V_kJ_per_mol": 23.6}, "other_saddles_or_held_points": {"about": "These are the structures' own B3LYP-D4 energies, with no thermal terms, above the reactants' complex. None is on the paths above.", "list": [{"between": ["intermediate 1", "an adduct"], "is_a_saddle": true, "energy_kJ_per_mol": 34.3, "changing_bonds_ang": ["O–H 1.23", "O–H 1.19"]}, {"between": ["intermediate 2", "an adduct"], "is_a_saddle": true, "energy_kJ_per_mol": 59.0, "changing_bonds_ang": ["O–H 1.57", "O–H 1.37", "O–H 1.02", "O–H 1.09"]}, {"between": ["the reactants' complex", "an adduct"], "is_a_saddle": true, "energy_kJ_per_mol": 60.0, "changing_bonds_ang": ["O–H 1.23", "Ge–O 1.95", "O–H 1.84", "O–H 1.20"]}, {"between": ["an adduct", "an adduct"], "is_a_saddle": true, "energy_kJ_per_mol": 60.3, "changing_bonds_ang": ["O–H 1.22", "O–H 1.20"]}, {"between": ["the reactants' complex", "intermediate 2"], "is_a_saddle": true, "energy_kJ_per_mol": 68.8, "changing_bonds_ang": ["Ge–O 1.93", "O–H 1.17", "O–H 1.58", "O–H 1.25"]}]}, "starts_in_the_search": 31234, "series": ["Ge–OSiH₃, with OH or F on the centre, in which what changes is the number of F groups on the centre", "Ge(OH)₃–OSiH₃ with each etchant"], "structures_ang": {"the separate cluster": ["O 1.865 -1.162 -1.121", "Ge 0.266 -0.451 -0.840", "O -0.191 0.815 -1.991", "O -1.086 -1.580 -1.021", "O 0.420 0.152 0.808", "Si -0.483 0.978 1.921", "H 1.944 -1.561 -2.004", "H 0.478 1.516 -2.065", "H -0.996 -2.368 -0.460", "H -0.630 2.396 1.510", "H 0.240 0.899 3.210", "H -1.827 0.366 2.054"], "the reactants' complex": ["O -1.161 -0.919 0.576", "Ge -0.393 -0.475 -0.949", "O 1.252 0.143 -0.747", "O -1.216 0.838 -1.825", "O -0.447 -1.902 -1.988", "Si -0.550 -3.541 -1.777", "O 0.507 2.767 1.227", "O 1.543 2.679 0.230", "O -1.630 3.113 -0.306", "O 0.241 0.372 2.508", "O 2.380 -0.961 1.407", "H -0.732 -0.462 1.348", "H 1.736 -0.343 -0.017", "H -2.041 0.545 -2.246", "H -0.192 -4.168 -3.069", "H 0.388 -3.988 -0.719", "H -1.932 -3.925 -1.399", "H -0.316 2.954 0.680", "H 1.430 1.761 -0.134", "H -1.557 3.894 -0.877", "H -1.532 2.341 -0.911", "H 0.338 1.278 2.118", "H -0.053 0.497 3.423", "H 1.673 -0.578 1.979", "H 2.263 -1.922 1.467"], "saddle 1": ["O 1.744 2.079 1.290", "Ge 0.445 0.869 1.022", "O -0.692 1.559 2.282", "O 0.591 -0.795 1.708", "O -0.750 1.153 -0.321", "Si -1.983 2.270 -0.372", "O 1.636 0.922 -1.631", "O 1.616 0.067 -0.473", "O 1.121 -3.354 0.880", "O -1.480 -1.205 -1.694", "O 1.005 -2.068 -1.426", "H 2.527 1.879 0.753", "H -0.219 1.841 3.079", "H 0.113 -0.826 2.553", "H -1.509 3.607 0.053", "H -3.129 1.848 0.466", "H -2.413 2.323 -1.790", "H 0.687 1.160 -1.718", "H 1.328 -1.025 -0.934", "H 0.921 -2.473 1.279", "H 0.363 -3.915 1.104", "H -1.249 -0.364 -1.239", "H 0.038 -1.899 -1.625", "H -1.738 -0.945 -2.592", "H 1.025 -2.708 -0.655"], "intermediate 1": ["O 0.798 -1.176 0.899", "Ge 0.273 0.551 0.708", "O -0.122 1.211 -0.942", "O -0.141 1.544 2.154", "O 2.014 1.176 0.662", "Si 2.855 2.259 1.551", "O -1.548 -0.234 0.676", "O -2.546 0.786 0.448", "O -1.976 -1.920 -1.131", "O 0.055 -3.371 -0.515", "O -1.097 -0.334 -2.949", "H 1.763 -1.189 1.012", "H 0.589 1.800 -1.240", "H -1.064 1.413 2.421", "H 2.252 3.618 1.502", "H 4.229 2.342 0.989", "H 2.963 1.853 2.978", "H -1.837 -1.240 -0.340", "H -2.274 1.169 -0.409", "H -1.692 -1.373 -1.949", "H -1.240 -2.611 -0.971", "H 0.390 -2.631 0.056", "H -0.137 -4.103 0.091", "H -0.726 0.298 -2.278", "H -1.782 0.161 -3.424"], "saddle 2": ["O 0.301 -1.374 -1.329", "Ge -1.248 -0.812 -0.653", "O -2.117 -1.709 0.637", "O -2.142 -1.408 -2.136", "O -0.210 -0.007 0.965", "Si -0.075 -0.696 2.486", "O -1.802 0.943 -0.958", "O -2.113 1.719 0.222", "O 2.905 -0.874 -0.296", "O 1.595 1.423 0.218", "O 0.362 2.365 -1.944", "H 1.104 -1.177 -0.805", "H -2.750 -2.333 0.246", "H -3.071 -1.131 -2.116", "H -1.325 -0.507 3.252", "H 0.265 -2.132 2.386", "H 1.034 0.024 3.158", "H -0.487 1.927 -1.700", "H -1.379 1.486 0.830", "H 3.571 -1.038 -0.982", "H 3.260 -1.287 0.508", "H 2.255 0.740 -0.060", "H 0.655 0.700 0.628", "H 1.239 1.843 -0.619", "H 0.173 3.316 -1.939"], "the products' complex": ["O 1.763 0.549 1.938", "Ge 2.024 -0.199 0.368", "O 3.751 -0.573 0.347", "O 1.100 -1.660 0.020", "O -0.898 1.058 2.195", "Si -1.909 -0.096 2.831", "O 2.072 0.683 -2.161", "O 1.613 1.104 -0.850", "O -1.069 1.651 -0.406", "O -1.364 -1.005 -0.942", "O -0.041 -0.488 -3.287", "H 0.805 0.750 2.099", "H 4.013 -1.093 -0.430", "H 0.173 -1.462 -0.278", "H -1.731 -0.043 4.299", "H -1.554 -1.450 2.338", "H -3.319 0.196 2.471", "H 1.257 0.254 -2.564", "H -1.031 1.341 1.249", "H -0.135 1.638 -0.715", "H -1.479 2.448 -0.776", "H -1.496 -0.051 -0.731", "H -2.197 -1.456 -0.739", "H -0.599 -0.799 -2.536", "H 0.250 -1.295 -3.739"], "saddle 3": ["O 0.351 -1.871 -0.342", "Ge -1.102 -0.832 -0.065", "O -2.023 -1.550 -1.472", "O -2.201 -1.187 1.304", "O 0.019 0.166 1.346", "Si -0.148 0.071 3.014", "O -1.331 0.817 -0.885", "O -1.372 1.984 -0.041", "O 0.313 1.391 -3.015", "O 2.153 0.879 0.454", "O 2.146 -0.289 -1.871", "H 0.973 -1.826 0.401", "H -1.709 -2.447 -1.664", "H -2.957 -1.718 1.005", "H -1.393 0.743 3.440", "H -0.129 -1.337 3.465", "H 1.024 0.787 3.574", "H 1.545 0.294 -2.399", "H -0.692 1.788 0.636", "H -0.338 1.212 -2.297", "H -0.115 1.080 -3.827", "H 2.219 0.478 -0.480", "H 1.067 0.522 0.921", "H 2.147 1.845 0.343", "H 1.555 -1.001 -1.544"], "intermediate 2": ["O 1.819 -0.179 -0.166", "Ge 0.447 -1.342 -0.362", "O 0.883 -2.031 -1.995", "O 0.580 -2.868 0.573", "O -0.193 -0.643 1.487", "Si -0.439 -1.525 2.902", "O -1.177 -0.589 -0.810", "O -1.378 -0.530 -2.241", "O -0.608 1.983 -2.694", "O -0.808 1.831 1.549", "O 0.921 2.382 -0.454", "H 2.442 -0.309 -0.901", "H 0.259 -1.662 -2.645", "H 0.759 -3.615 -0.020", "H -1.447 -2.581 2.684", "H -0.949 -0.537 3.881", "H 0.839 -2.091 3.377", "H -1.355 2.600 -2.663", "H -1.118 0.418 -2.443", "H -0.049 2.215 -1.912", "H 1.361 1.501 -0.343", "H -1.719 1.975 1.248", "H -0.229 2.195 0.831", "H -0.465 0.353 1.507", "H 1.621 3.049 -0.388"], "saddle 4": ["O 1.321 -2.627 0.445", "Ge 0.951 -1.187 -0.524", "O 1.669 -1.439 -2.139", "O 1.829 0.251 0.059", "O -0.137 -0.620 1.746", "Si -0.562 -1.771 2.862", "O -0.838 -1.010 -0.843", "O -1.053 -0.574 -2.209", "O -1.209 1.989 -1.487", "O -1.762 1.374 1.148", "O 1.421 2.556 -1.412", "H 1.458 -3.403 -0.125", "H 1.030 -1.179 -2.824", "H 1.548 0.443 0.972", "H -1.323 -2.880 2.238", "H -1.409 -1.141 3.907", "H 0.677 -2.298 3.476", "H -1.737 2.649 -1.962", "H -1.175 0.408 -2.071", "H -0.263 2.299 -1.530", "H 1.870 2.468 -2.266", "H -0.773 0.134 1.550", "H -1.587 1.652 0.215", "H -1.601 2.165 1.685", "H 1.658 1.740 -0.912"], "intermediate 3": ["O -0.709 -2.038 1.103", "Ge 0.180 -0.792 0.176", "O 1.811 -0.235 0.705", "O -0.737 0.252 -0.988", "O 0.793 -1.960 -1.093", "Si 0.618 -3.570 -1.339", "O 0.985 2.805 1.322", "O 2.344 2.388 1.077", "O -0.073 2.929 -1.101", "O -0.478 0.559 1.623", "O -2.861 1.241 0.601", "H -1.085 -1.684 1.924", "H 2.493 -0.706 0.198", "H -0.711 -0.152 -1.871", "H -0.806 -3.950 -1.530", "H 1.369 -3.922 -2.571", "H 1.166 -4.366 -0.210", "H 0.630 2.971 0.396", "H 2.238 1.409 0.926", "H 0.574 3.063 -1.810", "H -0.305 1.970 -1.140", "H 0.048 1.406 1.619", "H -1.419 0.829 1.429", "H -2.452 0.902 -0.220", "H -3.610 0.649 0.775"], "saddle 5": ["O -1.372 0.096 -2.931", "Ge -0.471 0.309 -1.420", "O 0.817 -0.847 -0.999", "O -1.417 0.836 0.007", "O 0.495 1.736 -1.871", "Si 1.887 2.468 -1.384", "O 0.128 -0.426 2.768", "O -0.296 0.923 2.495", "O -1.878 -1.759 -0.901", "O -1.718 -2.207 1.757", "O 2.338 -0.560 1.297", "H -1.070 -1.563 2.133", "H 0.454 -1.730 -0.820", "H -2.552 -2.021 2.214", "H 1.895 3.838 -1.949", "H 1.956 2.541 0.098", "H 3.072 1.724 -1.881", "H -1.652 -2.598 -1.333", "H -0.706 0.854 1.593", "H -1.850 -1.946 0.076", "H -1.741 1.745 -0.114", "H -2.031 -0.610 -2.833", "H 2.823 0.280 1.298", "H 1.003 -0.487 2.278", "H 1.887 -0.598 0.422"]}, "run_times": ["search by a learned potential (OrbMol-v2) plus a model of solvation, 3 runs (25 atoms): 654 to 784 s each on 32 vCPUs (AMD EPYC).", "convergence of saddles, with the descents to their ends, by B3LYP-D4 in C-PCM water, in PySCF, 21 runs (25 atoms): 114 to 1,508 s each on 8 vCPUs (AMD EPYC, Intel Xeon).", "relaxation of the lowest candidates by B3LYP-D4 in C-PCM water, in PySCF, 7 runs (25 atoms): 329 to 946 s each on 8 vCPUs (AMD EPYC, Intel Xeon).", "vibrations by B3LYP-D4 in C-PCM water, in PySCF, 10 runs (25 atoms): 792 to 1,290 s each on 16 vCPUs (AMD EPYC, Intel Xeon).", "def2-TZVPD single points in PySCF, in four functionals in SMD water, and in ωB97M-V also in C-PCM and a vacuum, 17 runs (4 to 25 atoms): 22 to 1,403 s each on 4 vCPUs (AMD EPYC, Intel Xeon).", "search by a learned potential (OrbMol-v2) plus a model of solvation, 3 runs (12 to 13 atoms): 72 to 167 s each on 16 vCPUs (AMD EPYC).", "relaxation of the lowest candidates by B3LYP-D4 in C-PCM water, in PySCF, 5 runs (4 to 13 atoms): 17 to 307 s each on 4 vCPUs (AMD EPYC, Intel Xeon).", "vibrations by B3LYP-D4 in C-PCM water, in PySCF, 5 runs (4 to 13 atoms): 13 to 275 s each on 4 vCPUs (AMD EPYC, Intel Xeon).", "search by a learned potential (OrbMol-v2) plus a model of solvation, 3 runs (4 to 10 atoms): 18 to 143 s each on 4 vCPUs (AMD EPYC)."]}